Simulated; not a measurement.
{"formula": "HfCu2Zn3", "space_group": "P6/mmm", "property": "Bader charges", "method": {"name": "r²SCAN, with Bader's analysis of the density", "program": "our DFT code", "known_error": "In our tests on over 100 crystals, our DFT code's and VASP's mean charges of an element differed by 0.01 e in the median, and by about 0.3 e at most, in perchlorates, where our DFT code's match a calculation with all the electrons."}, "notes": ["A Bader charge is not an oxidation state: in a salt it's usually smaller, and in an alloy it also counts how the atoms share the space.", "Our own script averages the atoms' charges, and gives any maximum of the density on a bond between two like atoms of a non-metal or metalloid to those atoms.", "Electrons between the atoms, as in an electride, count as an atom's unless the density has a maximum there.", "The values leave out spin–orbit coupling."], "values": {"mean_charges_e": {"Hf": 1.6, "Cu": -0.54, "Zn": -0.17}, "mean_basin_volumes_Å3": {"Hf": 15.9, "Cu": 14.0, "Zn": 14.0}}, "structure": {"cell": {"a": 4.916, "c": 4.099}, "sites": [["Hf", "1a", 0, 0, 0], ["Cu", "2c", "1/3", "2/3", 0], ["Zn", "3g", 0.5, 0, 0.5]], "relaxed_in": "r²SCAN", "starting_structure": "a calculated one from the Alexandria database"}, "ground_state": {"method": "r²SCAN", "program": "our DFT code", "energy_above_hull_meV_per_atom": 23, "magnetic_order": "none"}, "run_times": {"this_property": ["Our DFT code, r²SCAN single point with Bader charges (6 atoms, 1,200 k-points): 11 s on 4 vCPUs (AMD EPYC)."]}}